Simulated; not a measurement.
{"formula": "ZnTiWO6", "space_group": "P-31c", "property": "elastic stiffness", "method": {"name": "r²SCAN, from the stresses under strains of about 1% with the atoms relaxed, at 0 K", "program": "dft", "known_error": "In our tests of r²SCAN on semiconductors and insulators without moments, the bulk modulus was typically 6% from the measured one (167 crystals), and the shear modulus 4%, mostly too high (57)."}, "notes": ["The constants are the independent ones, in Voigt's notation, with x along a and y in the plane of a and b.", "The first three moduli are a polycrystal's, as Hill's means of Reuss's and Voigt's bounds, and they give the sound speeds and the Debye temperature. The hydrostatic bulk modulus is a single crystal's, in the limit of zero pressure. The minimum conductivity is Cahill's estimate of what vibrations alone would carry in the same solid fully disordered, at high temperature, and isn't the crystal's.", "An elastically stable crystal can still have unstable vibrations.", "The values leave out spin–orbit coupling.", "The remaining notes are on the crystal's structure and ground state.", "In a wide-gap oxide of Ti, V, Nb, Ta, Mo or W, the gap in r²SCAN is typically 0 to 15% below the measured edge of absorption, by our tests."], "values": {"bulk_modulus_GPa": 156, "shear_modulus_GPa": 64.2, "young_modulus_GPa": 169, "poisson_ratio": 0.32, "elastically_stable": true, "elastic_constants_GPa": {"C11": 332, "C12": 159, "C13": 79.7, "C33": 191, "C44": 42.9, "C15": -14.7}, "density_g_per_cm3": 6.66, "hydrostatic_bulk_modulus_GPa": 146, "bulk_modulus_bounds_GPa": [146, 166], "shear_modulus_bounds_GPa": [58.0, 70.4], "universal_anisotropy_index": 1.2, "bulk_over_shear_modulus": 2.43, "young_moduli_along_x_y_z_GPa": [236, 236, 165], "linear_compressibilities_along_x_y_z_per_TPa": [1.37, 1.37, 4.09], "longitudinal_sound_speed_km_per_s": 6.02, "transverse_sound_speed_km_per_s": 3.1, "mean_sound_speed_km_per_s": 3.48, "debye_temperature_K": 467, "minimum_lattice_thermal_conductivity_W_per_m_K": 1.4}, "structure": {"cell": {"a": 5.035, "c": 8.922}, "sites": [["Zn", "2b", 0, 0, 0], ["Ti", "2c", "1/3", "2/3", 0.25], ["W", "2d", "2/3", "1/3", 0.25], ["O", "12i", 0.0058, 0.3555, 0.6335]], "relaxed_in": "r²SCAN", "starting_structure": "a calculated one from the Alexandria database"}, "ground_state": {"method": "r²SCAN", "program": "dft", "energy_above_hull_meV_per_atom": 85, "magnetic_order": "none"}, "run_times": {"this_property": ["r²SCAN relaxation in a fixed cell for the elastic constants, 5 runs (18 atoms, 144 k-points): from 9 s (1 step) to 22 s (7 steps) on 16 vCPUs, summing to 81 s."]}}